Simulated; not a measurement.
{"formula": "NiCo3Cr8S16", "space_group": "R3m", "property": "band gap and magnetic moments under pressure", "method": {"name": "r²SCAN, from cells of slightly less and more volume with the shape and atoms relaxed, at 0 K", "program": "dft", "known_error": "In our tests of r²SCAN on nine mostly stiff crystals without moments, the gap's dE/d ln V was on average 1.0 eV from the measured one and its dE/dP 7 meV per GPa, though a soft crystal's error per GPa can be many times that, and those tests say nothing of a magnet's slopes."}, "notes": ["The remaining notes are on the crystal's structure and ground state.", "r²SCAN's large moments can open a gap in a chalcogenide or pnictide of Fe, Co or Ni that is really a metal, as FeSe is, though a real gap may also be over twice as wide.", "r²SCAN can choose the wrong magnetic order, or give one to a crystal that really has none."], "caution": "The crystal's structure or ground state is in some doubt; see the notes after the results.", "values": {"gap_slope_with_pressure_meV_per_GPa": -25.2, "gap_slope_with_log_volume_eV": 2.29, "least_direct_gap_slope_with_log_volume_eV": null, "log_moment_slope_with_log_volume": 0.53, "hydrostatic_bulk_modulus_GPa": 91.0}, "structure": {"cell": {"a": 6.99, "c": 34.375}, "sites": [["Ni", "3a", 0, 0, -0.001], ["Co", "3a", 0, 0, 0.1249], ["Co", "3a", 0, 0, 0.5], ["Co", "3a", 0, 0, 0.6249], ["Cr", "3a", 0, 0, 0.3139], ["Cr", "3a", 0, 0, 0.8124], ["Cr", "9b", 0.1657, 0.8343, 0.3959], ["Cr", "9b", 0.1671, 0.8329, 0.8957], ["S", "3a", 0, 0, 0.1911], ["S", "3a", 0, 0, 0.4337], ["S", "3a", 0, 0, 0.6913], ["S", "3a", 0, 0, 0.9328], ["S", "9b", 0.1551, 0.8449, 0.2699], ["S", "9b", 0.1556, 0.8444, 0.7695], ["S", "9b", 0.1738, 0.8262, 0.0231], ["S", "9b", 0.1771, 0.8229, 0.5221]], "relaxed_in": "r²SCAN", "starting_structure": "a calculated one from the Alexandria database"}, "ground_state": {"method": "r²SCAN", "program": "dft", "energy_above_hull_meV_per_atom": 5, "band_gap_eV": 0.47, "magnetic_order": "antiferromagnetic", "kind_of_order_is_decided_in_this_method": false}, "notes_on_the_results": {"notes": ["With 2% less and more volume (steps of 0.02 in ln V), and the shape and atoms relaxed, in the same magnetic order, the pressure changes by +1.89 and −1.75 GPa, which is a bulk modulus of 91.0 GPa. Each 1% of volume changes a by 0.33% and c by 0.34%.", "The r²SCAN gap changes by −47 meV when squeezed and by +45 meV when stretched, so dE/d ln V is 2.29 eV and dE/dP is −25.2 meV per GPa.", "The least direct gap is given no slope, since the cell folds the bands of a smaller one.", "The integral of the spin density's size, which is 1.26 μB per atom, changes by −1.08% when squeezed and by +1.03% when stretched, so d ln m/d ln V is 0.53.", "The remaining notes are on the crystal's structure and ground state.", "The magnetic order is undecided, since the lowest states are too close to rank with confidence."]}, "run_times": {"this_property": ["r²SCAN relaxation in a fixed cell, 5 runs (56 atoms, 49 k-points, spin-polarised): from 58 s (3 steps) to 3.5 min (5 steps) on 16 vCPUs, summing to 12 min.", "r²SCAN single point with band energies, 3 runs (56 atoms, 49 k-points, spin-polarised): from 94 s to 2.2 min (both of those: bands at 15 k-points) on 16 vCPUs (Intel Xeon), summing to 5.8 min.", "Together these used 4.7 vCPU-hours."]}}